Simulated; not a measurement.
{"material": "amorphous Al₀.₇Nb₀.₃O₁.₈ on 4H-SiC", "family": "amorphous insulators on GaN and silicon carbide", "design": {"channel": "4H-SiC", "host": "Al", "guest": "Nb", "share": 0.3, "nitrogen": 0}, "what": "one periodic stack of amorphous Al₀.₇Nb₀.₃O₁.₈ and 4H-SiC(0001), with two interfaces", "formula": "Al28Nb12C120H24O84Si120", "method": "Quenched from the melt with the learned potential PET-MAD, and partly relaxed in r²SCAN with the channel's inner planes held. The barriers use this stack's line-up, HSE06 edges for the channel, and dielectric-dependent PBE0 edges for the vibrating glass. The channel is two mirrored halves, whose backs are capped with hydrogen and face each other across a gap.", "check_against_measurements": {"summary": "Barriers for holes were compared with 18 photoemission values from three groups, mostly of simple oxides on GaN. A change of insulator within one group's values was 0.63 eV off, against 1.03 eV for predicting no change, but among the metal oxides alone it was hardly better than predicting no change. Barriers for electrons failed the same check (1.6 eV off, no better than no change), and oxynitrides, the interface's own dipole and the other properties are unchecked.", "properties": {"barrier for holes": {"bar": "missed, with an error in a change of 0.63 eV, where 0.5 was allowed and predicting no change gives 1.03", "least_change_taken_as_resolved": "0.65 eV"}}, "failed": {"barrier for electrons": "an error in a change of 1.63 eV, against a bar of 0.50 and 1.60 for predicting no change"}}, "known_limit": "Against 12 measured cases on GaN and SiC, ten of this method's conduction edges were within about 0.8 eV, as often high as low. MgO's was about 3 eV too low, and that of an oxide of Al and Ti 1.5 eV too high. So a change in the barrier for electrons between insulators was no better than predicting none.", "caveats": ["By our own rule, a cell is partly crystallised if its cations' strongest Bragg peak is over half a perfect crystal's. Glassy ones have 0.15 to 0.4 of it, and some lie between.", "The hybrid's gaps of these glasses can miss those of real films by about 2 eV either way. Silica's is 9.9 eV against a measured 8.9 (Afanas'ev and Stesmans, 2000), and MgO's barriers on GaN are 2.3 eV for holes and 0.1 for electrons, against a measured 1.2 and 2.8 (Supardan and colleagues, 2019)."], "against_photoemission": "This very pair wasn't compared. In the check's Al₂O₃ on 4H-SiC, the insulator's conduction edge over the channel's valence edge is 0.82 eV below one group's measured value, and the barrier for holes is 0.71 eV above one group's measured value. This design may miss by another amount.", "quench_ps": 13.8, "partly_crystallised": false, "strongest_bragg_peak_of_the_cations": 0.181, "barriers_ev": {"electrons": -0.063, "holes": 2.921}, "r2scan_gap_at_one_k_point_ev": 0.445, "largest_force_left_ev_angstrom": 0.118, "structure_from_learned_potential": {"lattice_angstrom": [[9.228, 5.328, 0.0], [-9.228, 5.328, 0.0], [0.0, 0.0, 47.303]], "sites_fractional": [["Si", 0.0054, 0.5069, 0.5787], ["Si", 0.1673, 0.8369, 0.5791], ["Si", 0.0019, 0.0027, 0.5786], ["Si", 0.1669, 0.3336, 0.5796], ["Si", 0.336, 0.6698, 0.5801], ["Si", 0.3333, 0.1693, 0.5788], ["Si", 0.4992, 0.5, 0.5806], ["Si", 0.6701, 0.835, 0.5819], ["Si", 0.5029, 0.008, 0.5806], ["Si", 0.6753, 0.3377, 0.5806], ["Si", 0.8345, 0.6689, 0.5807], ["Si", 0.8337, 0.167, 0.5802], ["C", 0.1702, 0.67, 0.5654], ["C", 0.335, 0.0034, 0.5663], ["C", 0.1686, 0.1699, 0.565], ["C", 0.3341, 0.5013, 0.5667], ["C", 0.5034, 0.8378, 0.5678], ["C", 0.5052, 0.3359, 0.5672], ["C", 0.6664, 0.6671, 0.5675], ["C", 0.8329, 0.0017, 0.5663], ["C", 0.6709, 0.1707, 0.5663], ["C", 0.8373, 0.504, 0.566], ["C", 0.9994, 0.8345, 0.5661], ["C", 0.0002, 0.3354, 0.5671], ["Si", 0.1672, 0.6671, 0.526], ["Si", 0.3336, 0.0005, 0.5264], ["Si", 0.167, 0.1672, 0.5259], ["Si", 0.3335, 0.5001, 0.5266], ["Si", 0.5008, 0.8343, 0.5271], ["Si", 0.5013, 0.334, 0.5267], ["Si", 0.6665, 0.6668, 0.527], ["Si", 0.8325, 0.0001, 0.5265], ["Si", 0.6675, 0.1673, 0.5264], ["Si", 0.8338, 0.5007, 0.5263], ["Si", 0.9995, 0.8331, 0.5264], ["Si", 0.9997, 0.3333, 0.5265], ["C", 0.1667, 0.5, 0.5129], ["C", 0.3333, 0.8333, 0.5129], ["C", 0.1667, 1.0, 0.5129], ["C", 0.3333, 0.3333, 0.5129], ["C", 0.5, 0.6667, 0.5129], ["C", 0.5, 0.1667, 0.5129], ["C", 0.6667, 0.5, 0.5129], ["C", 0.8333, 0.8333, 0.5129], ["C", 0.6667, 1.0, 0.5129], ["C", 0.8333, 0.3333, 0.5129], ["C", 0.0, 0.6667, 0.5129], ["C", 0.0, 0.1667, 0.5129], ["Si", 0.1667, 0.5, 0.4729], ["Si", 0.3333, 0.8333, 0.4729], ["Si", 0.1667, 1.0, 0.4729], ["Si", 0.3333, 0.3333, 0.4729], ["Si", 0.5, 0.6667, 0.4729], ["Si", 0.5, 0.1667, 0.4729], ["Si", 0.6667, 0.5, 0.4729], ["Si", 0.8333, 0.8333, 0.4729], ["Si", 0.6667, 1.0, 0.4729], ["Si", 0.8333, 0.3333, 0.4729], ["Si", 0.0, 0.6667, 0.4729], ["Si", 0.0, 0.1667, 0.4729], ["C", 0.1667, 0.6667, 0.4595], ["C", 0.3333, 0.0, 0.4595], ["C", 0.1667, 0.1667, 0.4595], ["C", 0.3333, 0.5, 0.4595], ["C", 0.5, 0.8333, 0.4595], ["C", 0.5, 0.3333, 0.4595], ["C", 0.6667, 0.6667, 0.4595], ["C", 0.8333, 0.0, 0.4595], ["C", 0.6667, 0.1667, 0.4595], ["C", 0.8333, 0.5, 0.4595], ["C", 0.0, 0.8333, 0.4595], ["C", 0.0, 0.3333, 0.4595], ["Si", 0.1667, 0.6667, 0.4196], ["Si", 0.3333, 0.0, 0.4196], ["Si", 0.1667, 0.1667, 0.4196], ["Si", 0.3333, 0.5, 0.4196], ["Si", 0.5, 0.8333, 0.4196], ["Si", 0.5, 0.3333, 0.4196], ["Si", 0.6667, 0.6667, 0.4196], ["Si", 0.8333, 0.0, 0.4196], ["Si", 0.6667, 0.1667, 0.4196], ["Si", 0.8333, 0.5, 0.4196], ["Si", 0.0, 0.8333, 0.4196], ["Si", 0.0, 0.3333, 0.4196], ["C", 1.0, 0.5, 0.4065], ["C", 0.1667, 0.8333, 0.4065], ["C", 0.0, 0.0, 0.4065], ["C", 0.1667, 0.3333, 0.4065], ["C", 0.3333, 0.6667, 0.4065], ["C", 0.3333, 0.1667, 0.4065], ["C", 0.5, 0.5, 0.4065], ["C", 0.6667, 0.8333, 0.4065], ["C", 0.5, 1.0, 0.4065], ["C", 0.6667, 0.3333, 0.4065], ["C", 0.8333, 0.6667, 0.4065], ["C", 0.8333, 0.1667, 0.4065], ["Si", 1.0, 0.5, 0.3664], ["Si", 0.1667, 0.8333, 0.3664], ["Si", 0.0, 0.0, 0.3664], ["Si", 0.1667, 0.3333, 0.3664], ["Si", 0.3333, 0.6667, 0.3664], ["Si", 0.3333, 0.1667, 0.3664], ["Si", 0.5, 0.5, 0.3664], ["Si", 0.6667, 0.8333, 0.3664], ["Si", 0.5, 1.0, 0.3664], ["Si", 0.6667, 0.3333, 0.3664], ["Si", 0.8333, 0.6667, 0.3664], ["Si", 0.8333, 0.1667, 0.3664], ["C", 0.1667, 0.6667, 0.3531], ["C", 0.3333, 0.0, 0.3531], ["C", 0.1667, 0.1667, 0.3531], ["C", 0.3333, 0.5, 0.3531], ["C", 0.5, 0.8333, 0.3531], ["C", 0.5, 0.3333, 0.3531], ["C", 0.6667, 0.6667, 0.3531], ["C", 0.8333, 0.0, 0.3531], ["C", 0.6667, 0.1667, 0.3531], ["C", 0.8333, 0.5, 0.3531], ["C", 0.0, 0.8333, 0.3531], ["C", 0.0, 0.3333, 0.3531], ["H", 0.1667, 0.6667, 0.3305], ["H", 0.3333, 0.0, 0.3305], ["H", 0.1667, 0.1667, 0.3305], ["H", 0.3333, 0.5, 0.3305], ["H", 0.5, 0.8333, 0.3305], ["H", 0.5, 0.3333, 0.3305], ["H", 0.6667, 0.6667, 0.3305], ["H", 0.8333, 0.0, 0.3305], ["H", 0.6667, 0.1667, 0.3305], ["H", 0.8333, 0.5, 0.3305], ["H", 0.0, 0.8333, 0.3305], ["H", 0.0, 0.3333, 0.3305], ["Si", 0.9987, 0.5059, 0.9988], ["Si", 0.1667, 0.8317, 0.9993], ["Si", 0.996, 0.001, 0.9989], ["Si", 0.1668, 0.3412, 0.998], ["Si", 0.3377, 0.6726, 0.9996], ["Si", 0.3294, 0.1648, 0.999], ["Si", 0.5013, 0.5044, 0.0006], ["Si", 0.6665, 0.8358, 0.0003], ["Si", 0.4994, 0.0038, 0.0008], ["Si", 0.6675, 0.3367, 0.0005], ["Si", 0.8321, 0.6673, 0.003], ["Si", 0.833, 0.1753, 0.9995], ["C", 0.1681, 0.6672, 0.0128], ["C", 0.3301, 0.0001, 0.0133], ["C", 0.1644, 0.1701, 0.0115], ["C", 0.3347, 0.5044, 0.0127], ["C", 0.5018, 0.837, 0.0137], ["C", 0.4981, 0.3339, 0.0124], ["C", 0.6666, 0.6702, 0.0147], ["C", 0.8317, 0.0055, 0.0124], ["C", 0.6663, 0.1706, 0.0134], ["C", 0.833, 0.5012, 0.0143], ["C", 0.0018, 0.8359, 0.0132], ["C", 1.0, 0.3391, 0.0124], ["Si", 0.1669, 0.6664, 0.0529], ["Si", 0.3322, 0.9997, 0.0531], ["Si", 0.1661, 0.1673, 0.0523], ["Si", 0.3333, 0.5008, 0.0529], ["Si", 0.5003, 0.8337, 0.0533], ["Si", 0.4995, 0.3331, 0.0529], ["Si", 0.6664, 0.6673, 0.0539], ["Si", 0.833, 0.0013, 0.0528], ["Si", 0.6668, 0.1674, 0.0533], ["Si", 0.8335, 0.4998, 0.0537], ["Si", 0.0011, 0.8343, 0.0532], ["Si", 0.0002, 0.3345, 0.0527], ["C", 0.1667, 0.5, 0.0664], ["C", 0.3333, 0.8333, 0.0664], ["C", 0.1667, 1.0, 0.0664], ["C", 0.3333, 0.3333, 0.0664], ["C", 0.5, 0.6667, 0.0664], ["C", 0.5, 0.1667, 0.0664], ["C", 0.6667, 0.5, 0.0664], ["C", 0.8333, 0.8333, 0.0664], ["C", 0.6667, 1.0, 0.0664], ["C", 0.8333, 0.3333, 0.0664], ["C", 0.0, 0.6667, 0.0664], ["C", 0.0, 0.1667, 0.0664], ["Si", 0.1667, 0.5, 0.1065], ["Si", 0.3333, 0.8333, 0.1065], ["Si", 0.1667, 1.0, 0.1065], ["Si", 0.3333, 0.3333, 0.1065], ["Si", 0.5, 0.6667, 0.1065], ["Si", 0.5, 0.1667, 0.1065], ["Si", 0.6667, 0.5, 0.1065], ["Si", 0.8333, 0.8333, 0.1065], ["Si", 0.6667, 1.0, 0.1065], ["Si", 0.8333, 0.3333, 0.1065], ["Si", 0.0, 0.6667, 0.1065], ["Si", 0.0, 0.1667, 0.1065], ["C", 0.1667, 0.6667, 0.1198], ["C", 0.3333, 0.0, 0.1198], ["C", 0.1667, 0.1667, 0.1198], ["C", 0.3333, 0.5, 0.1198], ["C", 0.5, 0.8333, 0.1198], ["C", 0.5, 0.3333, 0.1198], ["C", 0.6667, 0.6667, 0.1198], ["C", 0.8333, 0.0, 0.1198], ["C", 0.6667, 0.1667, 0.1198], ["C", 0.8333, 0.5, 0.1198], ["C", 0.0, 0.8333, 0.1198], ["C", 0.0, 0.3333, 0.1198], ["Si", 0.1667, 0.6667, 0.1597], ["Si", 0.3333, 0.0, 0.1597], ["Si", 0.1667, 0.1667, 0.1597], ["Si", 0.3333, 0.5, 0.1597], ["Si", 0.5, 0.8333, 0.1597], ["Si", 0.5, 0.3333, 0.1597], ["Si", 0.6667, 0.6667, 0.1597], ["Si", 0.8333, 0.0, 0.1597], ["Si", 0.6667, 0.1667, 0.1597], ["Si", 0.8333, 0.5, 0.1597], ["Si", 0.0, 0.8333, 0.1597], ["Si", 0.0, 0.3333, 0.1597], ["C", 1.0, 0.5, 0.1729], ["C", 0.1667, 0.8333, 0.1729], ["C", 0.0, 0.0, 0.1729], ["C", 0.1667, 0.3333, 0.1729], ["C", 0.3333, 0.6667, 0.1729], ["C", 0.3333, 0.1667, 0.1729], ["C", 0.5, 0.5, 0.1729], ["C", 0.6667, 0.8333, 0.1729], ["C", 0.5, 1.0, 0.1729], ["C", 0.6667, 0.3333, 0.1729], ["C", 0.8333, 0.6667, 0.1729], ["C", 0.8333, 0.1667, 0.1729], ["Si", 1.0, 0.5, 0.2129], ["Si", 0.1667, 0.8333, 0.2129], ["Si", 0.0, 0.0, 0.2129], ["Si", 0.1667, 0.3333, 0.2129], ["Si", 0.3333, 0.6667, 0.2129], ["Si", 0.3333, 0.1667, 0.2129], ["Si", 0.5, 0.5, 0.2129], ["Si", 0.6667, 0.8333, 0.2129], ["Si", 0.5, 1.0, 0.2129], ["Si", 0.6667, 0.3333, 0.2129], ["Si", 0.8333, 0.6667, 0.2129], ["Si", 0.8333, 0.1667, 0.2129], ["C", 0.1667, 0.6667, 0.2262], ["C", 0.3333, 0.0, 0.2262], ["C", 0.1667, 0.1667, 0.2262], ["C", 0.3333, 0.5, 0.2262], ["C", 0.5, 0.8333, 0.2262], ["C", 0.5, 0.3333, 0.2262], ["C", 0.6667, 0.6667, 0.2262], ["C", 0.8333, 0.0, 0.2262], ["C", 0.6667, 0.1667, 0.2262], ["C", 0.8333, 0.5, 0.2262], ["C", 0.0, 0.8333, 0.2262], ["C", 0.0, 0.3333, 0.2262], ["H", 0.1667, 0.6667, 0.2489], ["H", 0.3333, 0.0, 0.2489], ["H", 0.1667, 0.1667, 0.2489], ["H", 0.3333, 0.5, 0.2489], ["H", 0.5, 0.8333, 0.2489], ["H", 0.5, 0.3333, 0.2489], ["H", 0.6667, 0.6667, 0.2489], ["H", 0.8333, 0.0, 0.2489], ["H", 0.6667, 0.1667, 0.2489], ["H", 0.8333, 0.5, 0.2489], ["H", 0.0, 0.8333, 0.2489], ["H", 0.0, 0.3333, 0.2489], ["Al", 0.6432, 0.4866, 0.9455], ["Al", 0.8883, 0.9178, 0.785], ["O", 0.3433, 0.4586, 0.6752], ["O", 0.1428, 0.2002, 0.7109], ["O", 0.6706, 0.6679, 0.9252], ["O", 0.1628, 0.3912, 0.7913], ["O", 0.1021, 0.6797, 0.9083], ["O", 0.5945, 0.9471, 0.6576], ["O", 0.1833, 0.4334, 0.8816], ["O", 0.0066, 0.5283, 0.7756], ["Al", 0.8312, 0.8178, 0.9491], ["Al", 0.5779, 0.9813, 0.8956], ["O", 0.4469, 0.6157, 0.779], ["O", 0.8094, 0.6912, 0.8688], ["O", 0.8864, 0.0246, 0.6592], ["O", 0.1539, 0.1859, 0.6566], ["O", 0.4197, 0.9233, 0.8716], ["O", 0.3615, 0.6978, 0.9646], ["O", 0.4763, 0.4801, 0.6155], ["Nb", 0.0619, 0.507, 0.879], ["O", 0.246, 0.4938, 0.7276], ["Al", 0.3441, 0.8221, 0.788], ["O", 0.6791, 0.1577, 0.9138], ["O", 0.1071, 0.8735, 0.8517], ["O", 0.35, 0.7882, 0.7539], ["O", 0.7115, 0.2421, 0.6676], ["Nb", 0.352, 0.3238, 0.6404], ["O", 0.4218, 0.0244, 0.6861], ["O", 0.8454, 0.5577, 0.8252], ["Nb", 0.7775, 0.3798, 0.8411], ["Al", 0.006, 0.6754, 0.9421], ["O", 0.8321, 0.6523, 0.6151], ["O", 0.0138, 0.5288, 0.6147], ["O", 0.5727, 0.3044, 0.7154], ["O", 0.9678, 0.9766, 0.9653], ["O", 0.983, 0.5194, 0.9642], ["Al", 0.4168, 0.8732, 0.6737], ["O", 0.6975, 0.0096, 0.8663], ["O", 0.5817, 0.2876, 0.8483], ["O", 0.2721, 0.9372, 0.7946], ["Nb", 0.2312, 0.8762, 0.8839], ["O", 0.1535, 0.3177, 0.6143], ["O", 0.5201, 0.0411, 0.6142], ["O", 0.1677, 0.8279, 0.613], ["O", 0.0737, 0.0537, 0.782], ["Nb", 0.161, 0.0028, 0.8104], ["O", 0.6796, 0.8313, 0.6159], ["O", 0.3651, 0.5425, 0.9196], ["Al", 0.8827, 0.3724, 0.6826], ["O", 0.9436, 0.8382, 0.8113], ["O", 0.1987, 0.6945, 0.863], ["O", 0.8049, 0.5139, 0.924], ["Al", 0.184, 0.6892, 0.6282], ["O", 0.3218, 0.6667, 0.6144], ["O", 0.5167, 0.5186, 0.9661], ["O", 0.1076, 0.6606, 0.7172], ["O", 0.1681, 0.3644, 0.9646], ["Nb", 0.3157, 0.4527, 0.7652], ["Al", 0.0636, 0.7182, 0.6845], ["Al", 0.3647, 0.7513, 0.8428], ["O", 0.491, 0.0024, 0.967], ["O", 0.826, 0.6634, 0.9681], ["Al", 0.7087, 0.873, 0.6515], ["O", 0.9185, 0.5467, 0.6664], ["O", 0.4514, 0.6806, 0.861], ["O", 0.2003, 0.2328, 0.9198], ["Al", 0.0043, 0.1538, 0.6316], ["O", 0.4872, 0.8964, 0.8162], ["O", 0.2501, 0.6757, 0.8117], ["Nb", 0.9166, 0.5369, 0.7425], ["O", 0.9503, 0.797, 0.9238], ["O", 0.7389, 0.5058, 0.7557], ["O", 0.3307, 0.1844, 0.6132], ["O", 0.8715, 0.9449, 0.7108], ["O", 0.3211, 0.1515, 0.9645], ["O", 0.5623, 0.5774, 0.7216], ["Al", 0.2803, 0.681, 0.7251], ["Al", 0.5644, 0.4164, 0.7388], ["O", 0.2213, 0.7461, 0.6637], ["Nb", 0.8116, 0.3146, 0.935], ["Al", 0.1797, 0.3703, 0.6961], ["Al", 0.4042, 0.2496, 0.8575], ["O", 0.8874, 0.6783, 0.7142], ["O", 0.8363, 0.1632, 0.6167], ["Al", 0.4821, 0.6162, 0.6908], ["O", 0.6612, 0.7375, 0.6787], ["O", 0.509, 0.3344, 0.9244], ["Al", 0.667, 0.1198, 0.6375], ["O", 0.4121, 0.3483, 0.7608], ["O", 0.7535, 0.2154, 0.8184], ["Nb", 0.3324, 0.1743, 0.924], ["O", 0.7924, 0.9756, 0.8062], ["O", 0.669, 0.819, 0.9652], ["O", 0.0032, 0.0145, 0.6121], ["O", 0.3137, 0.1008, 0.883], ["Al", 0.5073, 0.6864, 0.9404], ["O", 0.8478, 0.407, 0.8787], ["O", 0.7853, 0.8037, 0.758], ["Al", 0.9193, 0.7333, 0.8407], ["Al", 0.5376, 0.2066, 0.6854], ["Nb", 0.0405, 0.0435, 0.6866], ["Al", 0.185, 0.3886, 0.928], ["Al", 0.1003, 0.5026, 0.8045], ["O", 0.4279, 0.4012, 0.873], ["Al", 0.3668, 0.8592, 0.9463], ["O", 0.7086, 0.3482, 0.6153], ["O", 0.5001, 0.844, 0.9219], ["O", 0.0057, 0.3841, 0.9189], ["Nb", 0.682, 0.0224, 0.8276], ["O", 0.4132, 0.7367, 0.6977], ["O", 0.8288, 0.2068, 0.9647], ["Al", 0.3836, 0.5272, 0.8814], ["O", 0.8688, 0.3829, 0.7202], ["O", 0.0107, 0.445, 0.8383], ["O", 0.3078, 0.9531, 0.9216], ["O", 0.1684, 0.8076, 0.9643], ["Al", 0.8056, 0.6616, 0.9032], ["O", 0.0799, 0.8943, 0.6842], ["O", 0.2818, 0.1696, 0.8293], ["O", 0.6789, 0.3524, 0.9654], ["Al", 0.849, 0.5139, 0.6304], ["O", 0.474, 0.2957, 0.662], ["O", 0.0306, 0.3516, 0.6781], ["Nb", 0.7647, 0.7495, 0.7203]]}, "structure_after_r2scan": {"lattice_angstrom": [[9.228, 5.328, 0.0], [-9.228, 5.328, 0.0], [0.0, 0.0, 47.303]], "sites_fractional": [["Si", 0.005, 0.5046, 0.5782], ["Si", 0.1677, 0.8351, 0.5789], ["Si", 0.0018, 0.0003, 0.5783], ["Si", 0.1668, 0.3313, 0.5794], ["Si", 0.3362, 0.668, 0.5797], ["Si", 0.333, 0.1663, 0.5779], ["Si", 0.4986, 0.4974, 0.5801], ["Si", 0.6697, 0.8323, 0.5812], ["Si", 0.5029, 0.0051, 0.5802], ["Si", 0.6748, 0.3357, 0.5802], ["Si", 0.8347, 0.667, 0.5805], ["Si", 0.8332, 0.1643, 0.5798], ["C", 0.1702, 0.6683, 0.5653], ["C", 0.3351, 0.0011, 0.5661], ["C", 0.1682, 0.1678, 0.5648], ["C", 0.3338, 0.4995, 0.5667], ["C", 0.5034, 0.8358, 0.5676], ["C", 0.5047, 0.3338, 0.567], ["C", 0.6662, 0.6647, 0.5674], ["C", 0.833, 0.9995, 0.5661], ["C", 0.6705, 0.1686, 0.5663], ["C", 0.8371, 0.5023, 0.5658], ["C", 0.9998, 0.8327, 0.5661], ["C", 0.0001, 0.3334, 0.5672], ["Si", 0.1672, 0.6669, 0.5259], ["Si", 0.3336, 0.9999, 0.5262], ["Si", 0.1669, 0.1669, 0.5257], ["Si", 0.3334, 0.4998, 0.5265], ["Si", 0.5008, 0.8339, 0.527], ["Si", 0.5013, 0.3337, 0.5266], ["Si", 0.6664, 0.6662, 0.5269], ["Si", 0.8324, 0.9997, 0.5264], ["Si", 0.6676, 0.167, 0.5264], ["Si", 0.8339, 0.5005, 0.5262], ["Si", 0.9996, 0.8328, 0.5263], ["Si", 0.9996, 0.333, 0.5264], ["C", 0.1667, 0.5, 0.5129], ["C", 0.3333, 0.8333, 0.5129], ["C", 0.1667, 1.0, 0.5129], ["C", 0.3333, 0.3333, 0.5129], ["C", 0.5, 0.6667, 0.5129], ["C", 0.5, 0.1667, 0.5129], ["C", 0.6667, 0.5, 0.5129], ["C", 0.8333, 0.8333, 0.5129], ["C", 0.6667, 1.0, 0.5129], ["C", 0.8333, 0.3333, 0.5129], ["C", 0.0, 0.6667, 0.5129], ["C", 0.0, 0.1667, 0.5129], ["Si", 0.1667, 0.5, 0.4729], ["Si", 0.3333, 0.8333, 0.4729], ["Si", 0.1667, 1.0, 0.4729], ["Si", 0.3333, 0.3333, 0.4729], ["Si", 0.5, 0.6667, 0.4729], ["Si", 0.5, 0.1667, 0.4729], ["Si", 0.6667, 0.5, 0.4729], ["Si", 0.8333, 0.8333, 0.4729], ["Si", 0.6667, 1.0, 0.4729], ["Si", 0.8333, 0.3333, 0.4729], ["Si", 0.0, 0.6667, 0.4729], ["Si", 0.0, 0.1667, 0.4729], ["C", 0.1667, 0.6667, 0.4595], ["C", 0.3333, 0.0, 0.4595], ["C", 0.1667, 0.1667, 0.4595], ["C", 0.3333, 0.5, 0.4595], ["C", 0.5, 0.8333, 0.4595], ["C", 0.5, 0.3333, 0.4595], ["C", 0.6667, 0.6667, 0.4595], ["C", 0.8333, 0.0, 0.4595], ["C", 0.6667, 0.1667, 0.4595], ["C", 0.8333, 0.5, 0.4595], ["C", 0.0, 0.8333, 0.4595], ["C", 0.0, 0.3333, 0.4595], ["Si", 0.1667, 0.6667, 0.4196], ["Si", 0.3333, 0.0, 0.4196], ["Si", 0.1667, 0.1667, 0.4196], ["Si", 0.3333, 0.5, 0.4196], ["Si", 0.5, 0.8333, 0.4196], ["Si", 0.5, 0.3333, 0.4196], ["Si", 0.6667, 0.6667, 0.4196], ["Si", 0.8333, 0.0, 0.4196], ["Si", 0.6667, 0.1667, 0.4196], ["Si", 0.8333, 0.5, 0.4196], ["Si", 0.0, 0.8333, 0.4196], ["Si", 0.0, 0.3333, 0.4196], ["C", 1.0, 0.5, 0.4065], ["C", 0.1667, 0.8333, 0.4065], ["C", 0.0, 0.0, 0.4065], ["C", 0.1667, 0.3333, 0.4065], ["C", 0.3333, 0.6667, 0.4065], ["C", 0.3333, 0.1667, 0.4065], ["C", 0.5, 0.5, 0.4065], ["C", 0.6667, 0.8333, 0.4065], ["C", 0.5, 1.0, 0.4065], ["C", 0.6667, 0.3333, 0.4065], ["C", 0.8333, 0.6667, 0.4065], ["C", 0.8333, 0.1667, 0.4065], ["Si", 1.0, 0.5, 0.3664], ["Si", 0.1667, 0.8333, 0.3664], ["Si", 0.0, 0.0, 0.3664], ["Si", 0.1667, 0.3333, 0.3664], ["Si", 0.3333, 0.6667, 0.3664], ["Si", 0.3333, 0.1667, 0.3664], ["Si", 0.5, 0.5, 0.3664], ["Si", 0.6667, 0.8333, 0.3664], ["Si", 0.5, 1.0, 0.3664], ["Si", 0.6667, 0.3333, 0.3664], ["Si", 0.8333, 0.6667, 0.3664], ["Si", 0.8333, 0.1667, 0.3664], ["C", 0.1667, 0.6667, 0.3531], ["C", 0.3333, 0.0, 0.3531], ["C", 0.1667, 0.1667, 0.3531], ["C", 0.3333, 0.5, 0.3531], ["C", 0.5, 0.8333, 0.3531], ["C", 0.5, 0.3333, 0.3531], ["C", 0.6667, 0.6667, 0.3531], ["C", 0.8333, 0.0, 0.3531], ["C", 0.6667, 0.1667, 0.3531], ["C", 0.8333, 0.5, 0.3531], ["C", 0.0, 0.8333, 0.3531], ["C", 0.0, 0.3333, 0.3531], ["H", 0.1667, 0.6667, 0.3305], ["H", 0.3333, 0.0, 0.3305], ["H", 0.1667, 0.1667, 0.3305], ["H", 0.3333, 0.5, 0.3305], ["H", 0.5, 0.8333, 0.3305], ["H", 0.5, 0.3333, 0.3305], ["H", 0.6667, 0.6667, 0.3305], ["H", 0.8333, 0.0, 0.3305], ["H", 0.6667, 0.1667, 0.3305], ["H", 0.8333, 0.5, 0.3305], ["H", 0.0, 0.8333, 0.3305], ["H", 0.0, 0.3333, 0.3305], ["Si", 0.9961, 0.5005, 0.9988], ["Si", 0.1643, 0.8272, 0.9995], ["Si", 0.9937, 0.9962, 0.9986], ["Si", 0.1647, 0.3358, 0.9984], ["Si", 0.335, 0.6672, 0.9999], ["Si", 0.3269, 0.1605, 0.9993], ["Si", 0.4989, 0.4999, 0.0006], ["Si", 0.6643, 0.8311, 0.0001], ["Si", 0.4972, 0.9992, 0.0006], ["Si", 0.6647, 0.3322, 0.0006], ["Si", 0.8306, 0.6631, 0.0029], ["Si", 0.831, 0.1704, 0.9999], ["C", 0.1657, 0.6629, 0.0128], ["C", 0.3287, 0.9964, 0.0132], ["C", 0.1621, 0.1655, 0.0116], ["C", 0.3326, 0.4999, 0.0128], ["C", 0.4999, 0.8331, 0.0135], ["C", 0.4961, 0.3302, 0.0123], ["C", 0.6651, 0.666, 0.0144], ["C", 0.83, 0.0014, 0.0122], ["C", 0.664, 0.1664, 0.0132], ["C", 0.8309, 0.4972, 0.0142], ["C", 0.9999, 0.8322, 0.0131], ["C", 0.9982, 0.3348, 0.0124], ["Si", 0.1664, 0.6655, 0.053], ["Si", 0.3318, 0.9989, 0.0531], ["Si", 0.1655, 0.1662, 0.0524], ["Si", 0.3331, 0.5001, 0.053], ["Si", 0.5002, 0.8331, 0.0533], ["Si", 0.4991, 0.3325, 0.053], ["Si", 0.666, 0.6666, 0.0538], ["Si", 0.8326, 0.0006, 0.0528], ["Si", 0.6663, 0.1666, 0.0533], ["Si", 0.8331, 0.4991, 0.0537], ["Si", 0.0008, 0.8337, 0.0532], ["Si", 0.9998, 0.3339, 0.0528], ["C", 0.1667, 0.5, 0.0664], ["C", 0.3333, 0.8333, 0.0664], ["C", 0.1667, 1.0, 0.0664], ["C", 0.3333, 0.3333, 0.0664], ["C", 0.5, 0.6667, 0.0664], ["C", 0.5, 0.1667, 0.0664], ["C", 0.6667, 0.5, 0.0664], ["C", 0.8333, 0.8333, 0.0664], ["C", 0.6667, 1.0, 0.0664], ["C", 0.8333, 0.3333, 0.0664], ["C", 0.0, 0.6667, 0.0664], ["C", 0.0, 0.1667, 0.0664], ["Si", 0.1667, 0.5, 0.1065], ["Si", 0.3333, 0.8333, 0.1065], ["Si", 0.1667, 1.0, 0.1065], ["Si", 0.3333, 0.3333, 0.1065], ["Si", 0.5, 0.6667, 0.1065], ["Si", 0.5, 0.1667, 0.1065], ["Si", 0.6667, 0.5, 0.1065], ["Si", 0.8333, 0.8333, 0.1065], ["Si", 0.6667, 1.0, 0.1065], ["Si", 0.8333, 0.3333, 0.1065], ["Si", 0.0, 0.6667, 0.1065], ["Si", 0.0, 0.1667, 0.1065], ["C", 0.1667, 0.6667, 0.1198], ["C", 0.3333, 0.0, 0.1198], ["C", 0.1667, 0.1667, 0.1198], ["C", 0.3333, 0.5, 0.1198], ["C", 0.5, 0.8333, 0.1198], ["C", 0.5, 0.3333, 0.1198], ["C", 0.6667, 0.6667, 0.1198], ["C", 0.8333, 0.0, 0.1198], ["C", 0.6667, 0.1667, 0.1198], ["C", 0.8333, 0.5, 0.1198], ["C", 0.0, 0.8333, 0.1198], ["C", 0.0, 0.3333, 0.1198], ["Si", 0.1667, 0.6667, 0.1597], ["Si", 0.3333, 0.0, 0.1597], ["Si", 0.1667, 0.1667, 0.1597], ["Si", 0.3333, 0.5, 0.1597], ["Si", 0.5, 0.8333, 0.1597], ["Si", 0.5, 0.3333, 0.1597], ["Si", 0.6667, 0.6667, 0.1597], ["Si", 0.8333, 0.0, 0.1597], ["Si", 0.6667, 0.1667, 0.1597], ["Si", 0.8333, 0.5, 0.1597], ["Si", 0.0, 0.8333, 0.1597], ["Si", 0.0, 0.3333, 0.1597], ["C", 1.0, 0.5, 0.1729], ["C", 0.1667, 0.8333, 0.1729], ["C", 0.0, 0.0, 0.1729], ["C", 0.1667, 0.3333, 0.1729], ["C", 0.3333, 0.6667, 0.1729], ["C", 0.3333, 0.1667, 0.1729], ["C", 0.5, 0.5, 0.1729], ["C", 0.6667, 0.8333, 0.1729], ["C", 0.5, 1.0, 0.1729], ["C", 0.6667, 0.3333, 0.1729], ["C", 0.8333, 0.6667, 0.1729], ["C", 0.8333, 0.1667, 0.1729], ["Si", 1.0, 0.5, 0.2129], ["Si", 0.1667, 0.8333, 0.2129], ["Si", 0.0, 0.0, 0.2129], ["Si", 0.1667, 0.3333, 0.2129], ["Si", 0.3333, 0.6667, 0.2129], ["Si", 0.3333, 0.1667, 0.2129], ["Si", 0.5, 0.5, 0.2129], ["Si", 0.6667, 0.8333, 0.2129], ["Si", 0.5, 1.0, 0.2129], ["Si", 0.6667, 0.3333, 0.2129], ["Si", 0.8333, 0.6667, 0.2129], ["Si", 0.8333, 0.1667, 0.2129], ["C", 0.1667, 0.6667, 0.2262], ["C", 0.3333, 0.0, 0.2262], ["C", 0.1667, 0.1667, 0.2262], ["C", 0.3333, 0.5, 0.2262], ["C", 0.5, 0.8333, 0.2262], ["C", 0.5, 0.3333, 0.2262], ["C", 0.6667, 0.6667, 0.2262], ["C", 0.8333, 0.0, 0.2262], ["C", 0.6667, 0.1667, 0.2262], ["C", 0.8333, 0.5, 0.2262], ["C", 0.0, 0.8333, 0.2262], ["C", 0.0, 0.3333, 0.2262], ["H", 0.1667, 0.6667, 0.2489], ["H", 0.3333, 0.0, 0.2489], ["H", 0.1667, 0.1667, 0.2489], ["H", 0.3333, 0.5, 0.2489], ["H", 0.5, 0.8333, 0.2489], ["H", 0.5, 0.3333, 0.2489], ["H", 0.6667, 0.6667, 0.2489], ["H", 0.8333, 0.0, 0.2489], ["H", 0.6667, 0.1667, 0.2489], ["H", 0.8333, 0.5, 0.2489], ["H", 0.0, 0.8333, 0.2489], ["H", 0.0, 0.3333, 0.2489], ["Al", 0.6334, 0.4727, 0.945], ["Al", 0.8809, 0.8954, 0.7855], ["O", 0.3406, 0.4487, 0.6746], ["O", 0.139, 0.1866, 0.7105], ["O", 0.6643, 0.6562, 0.925], ["O", 0.1498, 0.3663, 0.7906], ["O", 0.0934, 0.6661, 0.9083], ["O", 0.5911, 0.9336, 0.6574], ["O", 0.1786, 0.4197, 0.8809], ["O", 0.0032, 0.5143, 0.7756], ["Al", 0.8283, 0.8101, 0.9492], ["Al", 0.5724, 0.9691, 0.8963], ["O", 0.4303, 0.5952, 0.7776], ["O", 0.8013, 0.6781, 0.869], ["O", 0.884, 0.0136, 0.659], ["O", 0.1505, 0.1787, 0.6566], ["O", 0.4132, 0.9092, 0.8723], ["O", 0.3572, 0.6876, 0.9647], ["O", 0.4744, 0.4741, 0.6152], ["Nb", 0.057, 0.492, 0.8793], ["O", 0.2395, 0.4768, 0.7271], ["Al", 0.338, 0.7968, 0.7879], ["O", 0.676, 0.1478, 0.9141], ["O", 0.0978, 0.8527, 0.8517], ["O", 0.3442, 0.7722, 0.7534], ["O", 0.707, 0.2289, 0.6671], ["Nb", 0.3501, 0.3159, 0.6392], ["O", 0.4197, 0.0123, 0.6857], ["O", 0.8286, 0.5312, 0.8264], ["Nb", 0.7678, 0.356, 0.8426], ["Al", 0.001, 0.6684, 0.943], ["O", 0.8331, 0.6502, 0.6149], ["O", 0.0138, 0.5265, 0.6143], ["O", 0.5704, 0.2924, 0.7145], ["O", 0.9649, 0.9695, 0.965], ["O", 0.9786, 0.5106, 0.964], ["Al", 0.4138, 0.8607, 0.6735], ["O", 0.6909, 0.9905, 0.8675], ["O", 0.5728, 0.2614, 0.8503], ["O", 0.2595, 0.9068, 0.7949], ["Nb", 0.2241, 0.8605, 0.8845], ["O", 0.1545, 0.3131, 0.6142], ["O", 0.5194, 0.0347, 0.614], ["O", 0.1701, 0.8257, 0.6129], ["O", 0.0671, 0.0287, 0.7824], ["Nb", 0.1526, 0.9762, 0.8109], ["O", 0.6789, 0.8272, 0.6153], ["O", 0.3598, 0.5281, 0.9195], ["Al", 0.8775, 0.3603, 0.6819], ["O", 0.9345, 0.8108, 0.8108], ["O", 0.1935, 0.6804, 0.863], ["O", 0.7946, 0.4996, 0.9237], ["Al", 0.1838, 0.6853, 0.6276], ["O", 0.3224, 0.6646, 0.614], ["O", 0.512, 0.5111, 0.9658], ["O", 0.1044, 0.6462, 0.7168], ["O", 0.1652, 0.354, 0.9649], ["Nb", 0.3034, 0.4287, 0.7644], ["Al", 0.0588, 0.7052, 0.6843], ["Al", 0.358, 0.7322, 0.843], ["O", 0.4884, 0.9942, 0.9667], ["O", 0.8268, 0.658, 0.9678], ["Al", 0.7065, 0.861, 0.651], ["O", 0.9143, 0.5351, 0.6661], ["O", 0.447, 0.6643, 0.8612], ["O", 0.1919, 0.2188, 0.9193], ["Al", 0.0031, 0.1486, 0.6312], ["O", 0.4811, 0.8771, 0.8167], ["O", 0.2463, 0.6513, 0.812], ["Nb", 0.9154, 0.5247, 0.7419], ["O", 0.9451, 0.7869, 0.9235], ["O", 0.7366, 0.496, 0.7542], ["O", 0.3281, 0.1774, 0.6126], ["O", 0.8691, 0.9275, 0.7102], ["O", 0.3166, 0.1444, 0.9647], ["O", 0.5587, 0.5625, 0.7207], ["Al", 0.2763, 0.6643, 0.7247], ["Al", 0.561, 0.404, 0.7379], ["O", 0.218, 0.7348, 0.6636], ["Nb", 0.8081, 0.306, 0.9355], ["Al", 0.176, 0.3551, 0.6948], ["Al", 0.3938, 0.2276, 0.8576], ["O", 0.8888, 0.6673, 0.7136], ["O", 0.8352, 0.1575, 0.6167], ["Al", 0.4805, 0.6045, 0.6902], ["O", 0.6595, 0.7244, 0.6781], ["O", 0.4981, 0.3225, 0.9236], ["Al", 0.6645, 0.106, 0.6373], ["O", 0.4078, 0.3328, 0.7598], ["O", 0.747, 0.1933, 0.8194], ["Nb", 0.3234, 0.1602, 0.9246], ["O", 0.7876, 0.9544, 0.8076], ["O", 0.6659, 0.8106, 0.9649], ["O", 0.0028, 0.0109, 0.6118], ["O", 0.2995, 0.0818, 0.8833], ["Al", 0.5021, 0.6726, 0.9411], ["O", 0.8431, 0.3897, 0.8798], ["O", 0.7786, 0.7871, 0.758], ["Al", 0.9086, 0.7105, 0.8408], ["Al", 0.533, 0.195, 0.6844], ["Nb", 0.0376, 0.0312, 0.6856], ["Al", 0.1803, 0.3756, 0.9286], ["Al", 0.0923, 0.4811, 0.8043], ["O", 0.4155, 0.3819, 0.8713], ["Al", 0.3648, 0.8484, 0.9468], ["O", 0.7082, 0.3471, 0.6148], ["O", 0.4945, 0.8304, 0.922], ["O", 0.0018, 0.3705, 0.9191], ["Nb", 0.6762, 0.0007, 0.8287], ["O", 0.4104, 0.7235, 0.6975], ["O", 0.8259, 0.1988, 0.9647], ["Al", 0.379, 0.5111, 0.8815], ["O", 0.8645, 0.3699, 0.7198], ["O", 0.0048, 0.4297, 0.8388], ["O", 0.3037, 0.939, 0.9217], ["O", 0.1634, 0.8003, 0.9644], ["Al", 0.7997, 0.6503, 0.9034], ["O", 0.0756, 0.8814, 0.6825], ["O", 0.2791, 0.1456, 0.8285], ["O", 0.672, 0.3433, 0.9653], ["Al", 0.8485, 0.5101, 0.6296], ["O", 0.4688, 0.284, 0.6613], ["O", 0.0255, 0.3387, 0.6777], ["Nb", 0.762, 0.7349, 0.7202]]}, "definitions": "The barrier for holes is the channel's valence edge less the insulator's, and that for electrons is the insulator's conduction edge less the channel's. By our own rule, the glass's valence edge passes over one filled level for every 20 anions, which in oxides usually puts it 0.2 to 0.7 eV under the highest, and with nitrogen can put it further. Its conduction edge passes over up to as many empty levels that are spread over fewer than ten atoms.", "run_times": ["r²SCAN and HSE06 on the channel's crystal (8 atoms): 8 s on 16 vCPUs (Intel Xeon).", "melt, quench and vibrations of the glass with PET-MAD, 6 runs (112 atoms): 2,189 to 4,916 s each on 4 vCPUs (AMD EPYC).", "r²SCAN relaxation of the glass in the DFT code, 6 runs (112 atoms): 214 to 673 s each on 16 vCPUs (AMD EPYC, Intel Xeon).", "levels of the glass in the DFT code, once with HSE06 and twice with dielectric-dependent PBE0, 6 runs (112 atoms): 176 to 560 s each on 16 vCPUs (AMD EPYC, Intel Xeon).", "melt and quench of the insulator on the channel with PET-MAD, 10 runs (292 atoms): 1,236 to 1,705 s each on 16 vCPUs (AMD EPYC, Intel Xeon).", "r²SCAN relaxation of the stack in the DFT code, 10 runs (388 atoms): 157 to 416 s each on 16 vCPUs (AMD EPYC, Intel Xeon)."]}